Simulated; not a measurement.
{"formula": "LaCoAl11", "space_group": "C2/m", "property": "optical response and colour of a metal", "method": {"name": "r²SCAN", "program": "dft", "known_error": "In our tests on 21 metals, its reflectance near 633 nm missed the measured one by 4 percentage points in the median, but by 19 to 28 in copper, TiN and AuAl₂, and in an earlier test by 38 in VN."}, "notes": ["The spectrum is that of independent particles, without local fields or spin–orbit coupling. The free electrons' damping isn't calculated, but taken as 0.1 eV. The transitions between bands are smeared by 0.1 eV, and their lifetimes, which would smooth peaks and dips, are left out.", "A reflectance is a flat surface's at normal incidence, and the colour is that of its mirror reflection in daylight. They and ε are means over polarisations. The film is free-standing and has that mean ε, and the sunlight is AM1.5G. The sphere is far smaller than the wavelength, and a value for a range is a mean over photon energy.", "r²SCAN misplaces the f levels of La, so the transitions from or to them are unreliable.", "The lowest plasmon is taken as the first energy at which ε₁ rises through zero with an ε₂ under 2, or under 5 if that zero is sharp. The strongest peak of energy loss can lie far higher. Over 8 eV ε₁ often grazes zero, so the plasmon can be many eV wide, and another zero could have counted. Its energy hasn't been tested against measurement.", "The remaining notes are on the crystal's structure and ground state.", "r²SCAN puts the magnetic metals Cr, Fe and Co too low in energy beside many of their compounds, so one that has been made can seem unstable, most of all where that element is among its competing phases."], "structure": {"cell": {"a": 5.133, "b": 12.57, "c": 7.192, "beta": 109.81}, "sites": [["La", "2a", 0, 0, 0], ["Co", "2d", 0, 0.5, 0.5], ["Al", "2c", 0, 0, 0.5], ["Al", "4e", 0.25, 0.25, 0], ["Al", "8j", 0.1094, 0.3907, 0.238], ["Al", "8j", 0.1893, 0.1734, 0.3619]], "relaxed_in": "r²SCAN", "starting_structure": "a calculated one from the Alexandria database"}, "values": {"unscreened_plasma_energy_of_free_electrons_eV": 5.32, "least_unscreened_plasma_energy_over_polarisations_eV": 4.26, "polarisation_of_plasmon_and_onset": "in the direction in which the crystal conducts best", "lowest_plasmon_eV": 15.14, "interband_onset_eV": null, "reflectance_percent": {"450 nm": 69, "550 nm": 71, "633 nm": 73, "650 nm": 73}, "permittivity_at_633_nm": {"ε1": -19, "ε2": 31}, "interband_ε2": {"0.5 eV": 144, "0.75 eV": 93, "1 eV": 76, "1.25 eV": 59, "1.5 eV": 45, "2 eV": 30, "3 eV": 18, "5 eV": 5.6}, "plasmonic_quality_−ε1/ε2_at_633_nm": 0.61, "colour_CIELAB": {"L*": 88, "a*": 0, "b*": 2, "C*": 2}, "sunlight_absorbed_by_an_opaque_piece_percent": 25, "daylight_through_a_10_nm_film_percent": 13, "width_of_hyperbolic_range_eV": 0.0, "absorption_of_a_small_sphere_in_water_um2_per_um3": {"400 to 700 nm": 8.9, "700 to 1350 nm": 2.3}, "mean_interband_ε2_from_800_to_2500_nm": 78}, "ground_state": {"method": "r²SCAN", "program": "dft", "energy_above_hull_meV_per_atom": 48, "magnetic_order": "none"}, "notes_on_the_results": {"notes": ["The free electrons' plasma energy is 5.32 eV (6.2 at 33° from c, 5.3 at 13° from a and 4.3 along b). The plasmon is given for light polarised in the direction in which the crystal conducts best. With the transitions between bands, the lowest plasmon lies at 15.14 eV, where that polarisation's ε₁ rises through zero and ε₂, with the free electrons' part, is 0.15.", "For light polarised in the direction in which the crystal conducts best, the ε₂ of the transitions between bands is already over 1 at 0.3 eV, the lowest energy that is looked at, so no onset is given. A clear window, in which it stays under 1 just above the plasmon, is looked for only where the plasmon lies under 5 eV.", "At 633 nm, depending on the polarisation, the reflectance runs from 68 to 76%, a contrast of 8 points.", "The absorption of a small sphere of it in water has no strong, clear peak between 0.5 and 5 eV, but rises to 60 μm² per μm³ by 5 eV. The sphere's plasmon needs ε₁ near −3.5 and a small ε₂."]}, "run_times": {"this_property": ["r²SCAN single point with independent-particle optics (13 atoms, 324 k-points, 116 bands, k·p interpolation between the k-points): 58 s on 16 vCPUs (AMD EPYC)."]}}